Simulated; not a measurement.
{"formula": "La8Ag2Al", "space_group": "C2/m", "property": "relaxed structure and formation energy", "method": {"name": "r²SCAN", "program": "dft", "known_error": "On alloys and other crystals with few anions or none in our tests, it missed measured formation enthalpies by 0.05 eV per atom and volumes by 1.5% on average. Its competing phases and elements may have used any of our builds. Put on one zero, their energies agreed within 0.13 meV per atom in nine of ten, but about one magnetic run in fifty ended in another state."}, "notes": ["The hull is built from a list of measured and predicted phases of these elements, in the same method. Most of those were relaxed by a learned potential and then loosely by DFT, which in a few left the potential's cell as it was.", "In our tests the cohesive energies of 22 transition metals missed by 0.4 eV per atom on average, and a compound carries its elements' errors in proportion.", "The states at the Fermi level are averaged over about 0.1 eV.", "A label such as La1 counts that element's sites, in the structure's order.", "The formation energy is relative to double hcp La, fcc Ag and fcc Al.", "Our list of phases has no other structure of this formula, so none was compared."], "values": {"formation_energy_eV_per_atom": -0.153, "energy_above_hull_meV_per_atom": 40, "cohesive_energy_eV_per_atom": 3.86, "band_gap_eV": 0.0, "states_at_fermi_level_per_eV_per_atom": 0.98, "unenhanced_sommerfeld_coefficient_mJ_per_K2_per_mol_of_atoms": 2.31, "density_g_per_cm3": 6.36, "volume_Å3_per_atom": 32.12, "magnetic_order": "none", "dimensions_of_bonding": 3, "is_polar": false, "nearest_neighbours_Å": {"La–Ag": 3.17, "La–Al": 3.22}, "neighbours": {"La1": "3 Ag (1 at 3.29 and 2 at 3.35 Å), 1 Al at 3.40 Å and 10 La at 3.67 to 4.23 Å", "La2": "1 Al at 3.22 Å, 1 Ag at 3.24 Å and 10 La at 3.40 to 4.23 Å", "La3": "3 Ag (1 at 3.17 and 2 at 3.43 Å), 2 Al at 3.41 Å and 9 La at 3.67 to 4.12 Å", "La4": "1 Ag at 3.20 Å and 10 La at 3.40 to 4.02 Å", "Ag": "8 La at 3.17 to 3.43 Å and 2 Ag at 3.64 Å", "Al": "8 La (2 at 3.22, 2 at 3.40 and 4 at 3.41 Å) [cube]"}, "lowest_mixture_of_other_formulas": [{"formula": "La2Ag", "space_group": "Pnma", "share_of_atoms": 0.545, "formation_energy_eV_per_atom": -0.181, "structure_is_by_analogy": true}, {"formula": "La3Al", "space_group": "P6_3/mmc", "share_of_atoms": 0.364, "formation_energy_eV_per_atom": -0.259, "structure_is_from": "the Materials Project"}, {"formula": "La", "share_of_atoms": 0.091}], "energy_above_that_mixture_meV_per_atom": 40}, "structure": {"cell": {"a": 16.986, "b": 5.44, "c": 8.89, "beta": 120.67}, "sites": [["La", "4i", 0.0942, 0, 0.4421], ["La", "4i", 0.1817, 0, 0.9721], ["La", "4i", 0.3641, 0, 0.8056], ["La", "4i", 0.4254, 0, 0.2806], ["Ag", "4i", 0.2739, 0, 0.3935], ["Al", "2a", 0, 0, 0]], "relaxed_in": "r²SCAN", "before_relaxation": {"source": "a calculated one from the Alexandria database", "space_group": "C2/m", "cell": {"a": 16.852, "b": 5.491, "c": 8.845, "beta": 120.54}, "sites": [["La", "4i", 0.0935, 0, 0.4429], ["La", "4i", 0.1811, 0, 0.9666], ["La", "4i", 0.3656, 0, 0.8077], ["La", "4i", 0.4258, 0, 0.2782], ["Ag", "4i", 0.2724, 0, 0.3897], ["Al", "2a", 0, 0, 0]]}}, "notes_on_the_results": {"notes": ["DFT reaches this structure both by itself and after a learned potential has taken the relaxation's first steps. No distortion of lower symmetry was looked for, except any that an order of spins or orbitals brings, so the crystal may be unstable against one.", "No lower state came from starting with parallel or opposed spins."]}, "run_times": {"relaxation_and_ground_state": ["The learned potential PET-MAD, first guess at the structure, which DFT may not use (11 atoms): 17 s on 4 vCPUs (AMD EPYC).", "r²SCAN single point, 3 runs (11 atoms): from 30 s (36 k-points, spin-polarised) to 33 s (108 k-points, light settings) on 4 vCPUs (Intel Xeon), summing to 94 s.", "r²SCAN single point, 18 runs (11 atoms): from 8 s to 51 s (both of those: 108 k-points, spin-polarised, light settings) on 16 vCPUs, summing to 6.2 min.", "r²SCAN relaxation, 3 runs (11 atoms): from 13 s (120 k-points, 2 steps) to 40 s (120 k-points, 9 steps) on 16 vCPUs (Intel Xeon), summing to 80 s.", "r²SCAN single point with band energies (11 atoms, 120 k-points, bands at 180 k-points): 16 s on 16 vCPUs (Intel Xeon).", "Together these used 2.2 vCPU-hours."]}}